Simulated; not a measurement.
{"formula": "Sr2P6O17", "space_group": "P2_1", "property": "surface energy and band edges", "of": {"face": "(0 1 0)", "terminations": ["O, with O at 0.37 Å and O at 0.49 Å beneath it as cut", "O, with PO at 1.42 Å beneath it as cut"]}, "method": {"name": "r²SCAN on a slab", "program": "dft"}, "notes": ["The cut breaks 8.0 Sr–O (2.58 to 3.03 Å) and 2.0 P–O (1.65 Å) bonds per nm², for the two new faces together.", "The slab's two sides differ, so its energy and stress are their means, and any pair of numbers is in the order of the terminations.", "The slab is bare and stoichiometric. A learned potential (PET-OMat) chose its cut.", "The remaining notes are on the crystal's structure and ground state.", "The gap in r²SCAN is typically 20 to 30% too narrow, by our tests."], "caution": "Some of these results are doubtful; see the notes after them.", "structure": {"cell": {"a": 7.189, "b": 13.318, "c": 7.204, "beta": 105.33}, "sites": [["Sr", "2a", 0.19, 0, 0.3784], ["Sr", "2a", 0.2155, 0.7143, 0.6716], ["P", "2a", 0.0134, 0.7799, 0.1016], ["P", "2a", 0.2425, 0.4595, 0.0228], ["P", "2a", 0.2592, 0.4911, 0.4466], ["P", "2a", 0.318, 0.2695, 0.4985], ["P", "2a", 0.3243, 0.9666, 0.8817], ["P", "2a", 0.34, 0.1811, 0.8839], ["O", "2a", 0.079, 0.8212, 0.3], ["O", "2a", 0.0946, 0.552, 0.4727], ["O", "2a", 0.1238, 0.1846, 0.8908], ["O", "2a", 0.1443, 0.5239, 0.8617], ["O", "2a", 0.1464, 0.7505, 0.9882], ["O", "2a", 0.1521, 0.3537, 0.031], ["O", "2a", 0.1693, 0.1924, 0.4134], ["O", "2a", 0.2064, 0.3754, 0.4618], ["O", "2a", 0.2269, 0.979, 0.0359], ["O", "2a", 0.2553, 0.5065, 0.2223], ["O", "2a", 0.2469, 0.9033, 0.7091], ["O", "2a", 0.3517, 0.076, 0.7856], ["O", "2a", 0.3634, 0.2614, 0.7338], ["O", "2a", 0.4564, 0.5155, 0.5623], ["O", "2a", 0.455, 0.435, 0.0198], ["O", "2a", 0.479, 0.1921, 0.0709], ["O", "2a", 0.4942, 0.7748, 0.5459]], "relaxed_in": "r²SCAN", "starting_structure": "a measured one from the Crystallography Open Database", "slab": {"atoms": 100, "thickness_A": 26.6, "surface_cell": {"a": 7.19, "b": 7.2, "gamma": 105.3}}}, "values": {"mean_surface_energy_J_per_m2": null, "ionisation_energy_eV": null, "electron_affinity_eV": null}, "ground_state": {"method": "r²SCAN", "program": "dft", "energy_above_hull_meV_per_atom": 0, "magnetic_order": "none"}, "notes_on_the_results": {"notes": ["As cut, the slab has an electric field inside, from a polar cut or from charge that passes between its sides, and it wasn't relaxed. Another termination of this face needn't have one. Such a field tilts a slab's levels, and makes its energy depend on its thickness. So its figures are unreliable, and none is given as a value."], "on_the_method": {"known_error": "None applies, since it gives no value."}}, "run_times": {"this_property": ["The learned potential PET-OMat, first guess at the structure, which DFT may not use (50 atoms): 19 s on 4 vCPUs (AMD EPYC).", "The learned potential PET-OMat, screening and relaxations of candidate slabs, 4 runs: from 5.6 min (at most 128 atoms, 1 face) to 14 min (at most 200 atoms, 7 faces) on 16 vCPUs, summing to 39 min.", "r²SCAN relaxation in a fixed cell, 7 runs (cell with vacuum): from 85 s (100 atoms, 6 k-points, 8 steps) to 23 min (200 atoms, 15 k-points, 17 steps) on 16 vCPUs (AMD EPYC), summing to 40 min.", "r²SCAN single point, 17 runs: from 16 s (50 atoms, 18 k-points) to 14 min (200 atoms, 32 k-points, cell with vacuum) on 16 vCPUs (AMD EPYC), summing to 52 min.", "r²SCAN single point with band energies, 3 runs (cell with vacuum): from 3.1 min (150 atoms, 6 k-points, bands at 14 k-points) to 17 min (200 atoms, 32 k-points, bands at 17 k-points) on 16 vCPUs, summing to 24 min.", "r²SCAN single point with band energies, 2 runs (50 atoms, 12 k-points, bands at 1 k-point): 37 to 38 s each on 4 vCPUs (AMD EPYC).", "HSE06 single point with band energies (50 atoms, 12 k-points, bands at 1 k-point): 36 s on 32 vCPUs (AMD EPYC).", "HSE06 single point (100 atoms, 2 k-points, cell with vacuum): 96 s on 16 vCPUs (AMD EPYC).", "Together these used 42 vCPU-hours.", "These runs were for 4 cuts of its faces together."]}}